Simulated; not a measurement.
{"formula": "Ho2O2Se", "space_group": "P-3m1", "property": "electric field gradients and quadrupole couplings", "method": {"name": "r²SCAN", "program": "our DFT code", "known_error": "In our tests on 74 crystals, 83 quadrupole couplings of various elements lay typically 10% from the measured ones, and within 25% four times in five, though small ones can be far off."}, "notes": ["The gradients are for atoms at rest. Vzz is the tensor's principal value of largest size. A coupling is the size of eQVzz/h, for the isotope's tabulated quadrupole moment Q (Stone, IAEA, INDC(NDS)-0833, 2021).", "Any hyperfine field from the 4f moments of Ho is left out.", "The remaining notes are on the crystal's structure and ground state.", "Ho is calculated as trivalent, with its 4f electrons held in the core, so their moment and levels are left out. Its PAW file is pslibrary's, regenerated with an added f projector that was set by agreement with VASP.", "The gap in r²SCAN is usually too narrow, but the 4f levels that are left out, above all Pr's and Tb's, can really lie inside a wide gap, and make the real one narrower still."], "values": {"sites": {"Ho": {"Vzz_1e21_V_per_m2": null}, "O": {"Vzz_1e21_V_per_m2": -1.92, "asymmetry": 0.0, "Vzz_axis": "along c (towards a neighbouring Ho)", "isotope": "17O", "quadrupole_coupling_size_MHz": 1.19, "highest_NQR_line_MHz": 0.357}, "Se": {"Vzz_1e21_V_per_m2": 6.57, "asymmetry": 0.0}}}, "structure": {"cell": {"a": 3.8, "c": 6.754}, "sites": [["Ho", "2d", "1/3", "2/3", 0.2915], ["O", "2d", "1/3", "2/3", 0.6253], ["Se", "1a", 0, 0, 0]], "relaxed_in": "r²SCAN", "starting_structure": "a measured one from the Crystallography Open Database"}, "ground_state": {"method": "r²SCAN", "program": "our DFT code", "energy_above_hull_meV_per_atom": 0, "magnetic_order_without_4f_moments": "none"}, "notes_on_the_results": {"notes": ["In 10²¹ V/m², Vzz comes out as −0.03 (asymmetry 0.00) at Ho. That isn't given as a value, since the 4f electrons are frozen as a round shell, which leaves out their own gradient.", "By Löwdin's projections, O's p orbital along the axis of Vzz holds 1.68 electrons, and the two across it 1.65 each on average. These counts move charge from anions to cations, so they compare only between sites with like neighbours, and to about 0.03 electron. In our tests an imbalance of under 0.2 electron followed the gradient poorly.", "The remaining notes are on the crystal's structure and ground state.", "An estimate puts this formula's other structure higher. It rests on a stored DFT result in VASP's r²SCAN+rVV10, shifted by a fit to the scale of our DFT code's r²SCAN. Only the shift depends on a structure that a learned potential relaxed."]}, "run_times": {"this_property": ["Our DFT code, r²SCAN single point with electric field gradients (5 atoms, 576 k-points): 7 s on 4 vCPUs (AMD EPYC).", "Our DFT code, r²SCAN single point (5 atoms, 576 k-points): 7 s on 4 vCPUs (AMD EPYC).", "Together these used 56 vCPU-seconds."]}}